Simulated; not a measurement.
{"formula": "Mg8CuAu2", "space_group": "Immm", "property": "Bader charges", "method": {"name": "r²SCAN, with Bader's analysis of the density", "program": "our DFT code", "known_error": "In our tests on over 100 crystals, our DFT code's and VASP's mean charges of an element differed by 0.01 e in the median, and by about 0.3 e at most, in perchlorates, where our DFT code's match a calculation with all the electrons."}, "notes": ["Sites are numbered by element in the order of the structure's list, and are given only where an element's atoms differ by 0.05 e or more.", "A Bader charge is not an oxidation state: in a salt it's usually smaller, and in an alloy it also counts how the atoms share the space.", "Our own script averages the atoms' charges, and gives any maximum of the density on a bond between two like atoms of a non-metal or metalloid to those atoms.", "Electrons between the atoms, as in an electride, count as an atom's unless the density has a maximum there.", "The values leave out spin–orbit coupling."], "structure": {"cell": {"a": 4.495, "b": 7.531, "c": 12.42}, "sites": [["Mg", "4g", 0, 0.3095, 0], ["Mg", "4i", 0, 0, 0.1414], ["Mg", "8l", 0, 0.2208, 0.3422], ["Cu", "2b", 0, 0.5, 0.5], ["Au", "4j", 0.5, 0, 0.3076]], "relaxed_in": "r²SCAN", "starting_structure": "a calculated one from the Alexandria database"}, "values": {"mean_charges_e": {"Mg": 1.42, "Cu": -3.5, "Au": -3.93}, "charges_of_unlike_sites_e": {"Mg1": 1.3, "Mg2": 1.42, "Mg3": 1.48}, "mean_basin_volumes_Å3": {"Mg": 7.8, "Cu": 46.4, "Au": 50.9}}, "ground_state": {"method": "r²SCAN", "program": "our DFT code", "energy_above_hull_meV_per_atom": 64, "magnetic_order": "none"}, "run_times": {"this_property": ["Our DFT code, r²SCAN single point with Bader charges (11 atoms, 480 k-points): 13 s on 16 vCPUs (AMD EPYC)."]}}